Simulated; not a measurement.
{"series": "V through sheets with no defect", "what_changes": "the sheet", "about": "These values are gathered from the members' own records, and the series may have further members that aren't given here. A pair of members is compared in the methods that have both. The methods disagree on it if two put it in opposite orders, each by more than any stated margin, and it's otherwise too close to tell if one is within that margin. Signs are counted likewise. A percentage is null where the mean size is within the margin. Agreement between methods doesn't show that they're right.", "quantities": [{"quantity": "the barrier for one neutral atom to pass through, from where it lands on the upper face (0 where it falls into the opening; a low one can hide a deep trap, as it leaves out the energy to get away), in eV", "methods_and_checks": ["Plane-wave PAW DFT in our DFT code, on a neutral, free-standing sheet. r²SCAN+rVV10 (in TaS₂ and NbS₂, rev-vdW-DF2) relaxed the minima and paths, which the learned potential PET-MAD-S 1.6 proposed, and the other functionals are single points at its structures. The barriers are unchecked, as we found no measured one for a metal's passage through a known opening. Against related measurements, mostly on supported sheets or bulk crystals, r²SCAN+rVV10 missed two of our marks. Taking a top under the free atom's energy plus 0.3 eV as passable, it gave 4 of 5 reported outcomes (3 of them inferred with DFT's help), but not the only one that was blocked, Au at bilayer silica. For K on graphene it gave a binding 46% (0.46 eV) stronger, and a height just over 7% lower, than those on graphite, against marks of 25% and 7%. It met our marks on 6 bond lengths in graphene's holes (1.2% off on average; 4 are EXAFS fits of N-doped carbon powders) and on adatoms' sites and magnetism (5 of 6 right, but not Co's site). The search can miss a lower path or minimum. A second one, with other random starts and twice the effort, moved 5 of 58 random cases' barriers by over 0.1 eV: one down by 0.4 eV (53%), and four up by 8 to 14%. Another learned potential led DFT to a barrier over 0.1 eV lower in 2 of 27 (by 4 to 5%), and to such a deeper minimum in 1 of 28 (by 7% of its binding). Cells about twice as large moved 10 barriers by 0.05 eV on average (1.5% of their mean, but 45% of the smallest), and their binding energies by up to 7%, though the cases that depend most on the k-mesh weren't among them. In 4 cases VASP, on the same structures, differed by up to 0.02 eV in the barrier (at most 8%) and up to 0.13 eV in the binding energy (29% of that one)."], "members": [{"member": "graphene", "note": "In r²SCAN+rVV10 the cell's moment is 5 μB at the upper landing and 1 at the top, so the barrier assumes that the spin changes freely on the way.", "r²SCAN+rVV10": 6.71, "HSE06+rVV10": 7.31, "rev-vdW-DF2": 6.17, "RPBE": 6.07}, {"member": "hexagonal bilayer SiO₂", "r²SCAN+rVV10": 0.43, "HSE06+rVV10": 0.48, "rev-vdW-DF2": 0.43, "RPBE": 0.81}, {"member": "monolayer 1H-MoSe₂", "note": "A trap lies on the path, out of which the atom has to climb about 1.5 eV in r²SCAN+rVV10, more than the barrier from above. In r²SCAN+rVV10 the cell's moment is 5 μB at the upper landing and 1 at the top, so the barrier assumes that the spin changes freely on the way. The top is a crossing of two electronic states, and not a smooth saddle. Other functionals would put that crossing elsewhere, so their single points there are probably too low.", "r²SCAN+rVV10": 1.22, "HSE06+rVV10": 1.27, "rev-vdW-DF2": 0.91, "RPBE": 1.02}, {"member": "monolayer 1H-MoS₂", "note": "In r²SCAN+rVV10 the cell's moment is 5 μB at the upper landing and 1 at the top, so the barrier assumes that the spin changes freely on the way.", "r²SCAN+rVV10": 2.54, "HSE06+rVV10": 2.48, "rev-vdW-DF2": 2.14, "RPBE": 2.48}, {"member": "monolayer 1H-MoTe₂", "note": "A trap lies on the path, out of which the atom has to climb about 2.6 eV in r²SCAN+rVV10, more than the barrier from above. In r²SCAN+rVV10 the cell's moment is 5 μB at the upper landing and 3 at the top, so the barrier assumes that the spin changes freely on the way.", "rev-vdW-DF2": 0.87, "RPBE": 0.93}, {"member": "monolayer 1H-NbS₂", "rev-vdW-DF2": 2.62, "RPBE": 2.65}, {"member": "monolayer 1H-TaS₂", "rev-vdW-DF2": 2.91, "r²SCAN+rVV10": 3.23, "RPBE": 2.98}, {"member": "monolayer 1H-WSe₂", "note": "A trap lies on the path, out of which the atom has to climb about 1.9 eV in r²SCAN+rVV10, more than the barrier from above. In r²SCAN+rVV10 the cell's moment is 5 μB at the upper landing and 3 at the top, so the barrier assumes that the spin changes freely on the way. The top is a crossing of two electronic states, and not a smooth saddle. Other functionals would put that crossing elsewhere, so their single points there are probably too low.", "r²SCAN+rVV10": 1.41, "HSE06+rVV10": 1.52, "rev-vdW-DF2": 1.1, "RPBE": 1.2}, {"member": "monolayer 1H-WS₂", "note": "In r²SCAN+rVV10 the cell's moment is 5 μB at the upper landing and 1 at the top, so the barrier assumes that the spin changes freely on the way.", "r²SCAN+rVV10": 3.14, "HSE06+rVV10": 3.25, "rev-vdW-DF2": 2.79, "RPBE": 3.17}, {"member": "monolayer 1T-HfSe₂", "note": "The finer k-mesh moved r²SCAN+rVV10's binding energy from 3.47 to 3.00 eV, so it probably depends on the cell's size too. On that mesh the guest leaves a band partly filled, which at this coverage costs an energy that a lone atom wouldn't pay.", "r²SCAN+rVV10": 2.24, "HSE06+rVV10": 2.38, "rev-vdW-DF2": 1.83, "RPBE": 1.93}, {"member": "monolayer 1T-HfS₂", "note": "In r²SCAN+rVV10 the cell's moment is 1 μB at the upper landing and 3 at the top, so the barrier assumes that the spin changes freely on the way. The program couldn't confirm that the top is a first-order saddle. One end of the highest band was in another electronic state than its minimum, and 0.11 eV from it. The finer k-mesh moved r²SCAN+rVV10's binding energy from 3.67 to 3.31 eV, so it probably depends on the cell's size too. On that mesh the guest leaves a band partly filled, which at this coverage costs an energy that a lone atom wouldn't pay.", "r²SCAN+rVV10": 2.92, "HSE06+rVV10": 3.01, "rev-vdW-DF2": 2.56, "RPBE": 2.56}, {"member": "monolayer 1T-PtSe₂", "note": "A trap lies on the path, out of which the atom has to climb about 1.6 eV in r²SCAN+rVV10, more than the barrier from above.", "r²SCAN+rVV10": 0.27, "HSE06+rVV10": 0.22, "rev-vdW-DF2": 0.28, "RPBE": 0.28}, {"member": "monolayer 1T-PtS₂", "note": "In its deepest minimum the guest has taken the site of one Pt, which it has pushed 1.7 Å away. That minimum still counts, as that atom keeps at least half of its bonds.", "r²SCAN+rVV10": 1.93, "HSE06+rVV10": 2.13, "rev-vdW-DF2": 1.7, "RPBE": 1.88}, {"member": "monolayer 1T-SnS₂", "note": "In r²SCAN+rVV10 the cell's moment is 3 μB at the upper landing and 1 at the top, so the barrier assumes that the spin changes freely on the way. The finer k-mesh moved r²SCAN+rVV10's binding energy from 4.78 to 4.51 eV, so it probably depends on the cell's size too. On that mesh the guest leaves a band partly filled, which at this coverage costs an energy that a lone atom wouldn't pay.", "r²SCAN+rVV10": 2.45, "HSE06+rVV10": 2.45, "rev-vdW-DF2": 1.9, "RPBE": 2.06}, {"member": "monolayer 1T-TiS₂", "r²SCAN+rVV10": 1.88, "HSE06+rVV10": 2.0, "rev-vdW-DF2": 1.33, "RPBE": 1.44}, {"member": "monolayer 1T-ZrS₂", "note": "In r²SCAN+rVV10 the cell's moment is 1 μB at the upper landing and 3 at the top, so the barrier assumes that the spin changes freely on the way. The finer k-mesh moved r²SCAN+rVV10's binding energy from 4.19 to 3.76 eV, so it probably depends on the cell's size too. On that mesh the guest leaves a band partly filled, which at this coverage costs an energy that a lone atom wouldn't pay.", "r²SCAN+rVV10": 2.59, "HSE06+rVV10": 2.67, "rev-vdW-DF2": 2.24, "RPBE": 2.16}, {"member": "monolayer GaS", "note": "A trap lies on the path, out of which the atom has to climb about 1.5 eV in r²SCAN+rVV10, more than the barrier from above. In r²SCAN+rVV10 the cell's moment is 1 μB at the upper landing and 3 at the top, so the barrier assumes that the spin changes freely on the way.", "r²SCAN+rVV10": 0.81, "HSE06+rVV10": 0.78, "rev-vdW-DF2": 0.85}, {"member": "monolayer GaSe", "note": "A trap lies on the path, out of which the atom has to climb about 1.5 eV in r²SCAN+rVV10, more than the barrier from above. The highest hop stays outside the sheet, on one face, so the crossing itself is easier than the barrier.", "r²SCAN+rVV10": 0.04, "HSE06+rVV10": 0.04, "rev-vdW-DF2": 0.07, "RPBE": 0.02}, {"member": "monolayer InSe", "note": "A trap lies on the path, out of which the atom has to climb about 1.3 eV in r²SCAN+rVV10, more than the barrier from above. The highest hop stays outside the sheet, on one face, so the crossing itself is easier than the barrier.", "r²SCAN+rVV10": 0.15, "HSE06+rVV10": 0.12, "rev-vdW-DF2": 0.2, "RPBE": 0.17}, {"member": "monolayer h-BN", "note": "In r²SCAN+rVV10 the cell's moment is 5 μB at the upper landing and 3 at the top, so the barrier assumes that the spin changes freely on the way.", "r²SCAN+rVV10": 5.03, "HSE06+rVV10": 5.5, "rev-vdW-DF2": 4.62, "RPBE": 4.61}]}, {"quantity": "the atom's binding energy in the deepest minimum that was found at the opening with the sheet's atoms in their places, from the free atom (positive where it binds), in eV", "methods_and_checks": ["Plane-wave PAW DFT in our DFT code, on a neutral, free-standing sheet. r²SCAN+rVV10 (in TaS₂ and NbS₂, rev-vdW-DF2) relaxed the minima and paths, which the learned potential PET-MAD-S 1.6 proposed, and the other functionals are single points at its structures. The barriers are unchecked, as we found no measured one for a metal's passage through a known opening. Against related measurements, mostly on supported sheets or bulk crystals, r²SCAN+rVV10 missed two of our marks. Taking a top under the free atom's energy plus 0.3 eV as passable, it gave 4 of 5 reported outcomes (3 of them inferred with DFT's help), but not the only one that was blocked, Au at bilayer silica. For K on graphene it gave a binding 46% (0.46 eV) stronger, and a height just over 7% lower, than those on graphite, against marks of 25% and 7%. It met our marks on 6 bond lengths in graphene's holes (1.2% off on average; 4 are EXAFS fits of N-doped carbon powders) and on adatoms' sites and magnetism (5 of 6 right, but not Co's site). The search can miss a lower path or minimum. A second one, with other random starts and twice the effort, moved 5 of 58 random cases' barriers by over 0.1 eV: one down by 0.4 eV (53%), and four up by 8 to 14%. Another learned potential led DFT to a barrier over 0.1 eV lower in 2 of 27 (by 4 to 5%), and to such a deeper minimum in 1 of 28 (by 7% of its binding). Cells about twice as large moved 10 barriers by 0.05 eV on average (1.5% of their mean, but 45% of the smallest), and their binding energies by up to 7%, though the cases that depend most on the k-mesh weren't among them. In 4 cases VASP, on the same structures, differed by up to 0.02 eV in the barrier (at most 8%) and up to 0.13 eV in the binding energy (29% of that one)."], "members": [{"member": "graphene", "r²SCAN+rVV10": 1.08, "HSE06+rVV10": 0.76, "rev-vdW-DF2": 1.26, "RPBE": 0.66}, {"member": "hexagonal bilayer SiO₂", "r²SCAN+rVV10": 0.34, "HSE06+rVV10": 0.26, "rev-vdW-DF2": 0.38, "RPBE": -0.02}, {"member": "monolayer 1H-MoSe₂", "note": "The top is a crossing of two electronic states, and not a smooth saddle. Other functionals would put that crossing elsewhere, so their single points there are probably too low.", "r²SCAN+rVV10": 2.25, "HSE06+rVV10": 1.98, "rev-vdW-DF2": 2.77, "RPBE": 1.79}, {"member": "monolayer 1H-MoS₂", "r²SCAN+rVV10": 2.44, "HSE06+rVV10": 2.01, "rev-vdW-DF2": 2.66, "RPBE": 2.02}, {"member": "monolayer 1H-MoTe₂", "r²SCAN+rVV10": 4.04, "HSE06+rVV10": 3.89, "rev-vdW-DF2": 4.52, "RPBE": 3.63}, {"member": "monolayer 1H-NbS₂", "rev-vdW-DF2": 5.92, "r²SCAN+rVV10": 4.88, "RPBE": 5.07}, {"member": "monolayer 1H-TaS₂", "rev-vdW-DF2": 5.47, "r²SCAN+rVV10": 4.54, "RPBE": 4.63}, {"member": "monolayer 1H-WSe₂", "note": "In r²SCAN+rVV10 a minimum with an atom of the sheet out of its place lies 0.51 eV deeper. The top is a crossing of two electronic states, and not a smooth saddle. Other functionals would put that crossing elsewhere, so their single points there are probably too low.", "r²SCAN+rVV10": 1.59, "HSE06+rVV10": 1.25, "rev-vdW-DF2": 2.09, "RPBE": 1.06}, {"member": "monolayer 1H-WS₂", "note": "In r²SCAN+rVV10 a minimum with an atom of the sheet out of its place lies 0.05 eV deeper.", "r²SCAN+rVV10": 1.94, "HSE06+rVV10": 1.52, "rev-vdW-DF2": 2.2, "RPBE": 1.55}, {"member": "monolayer 1T-HfSe₂", "note": "The finer k-mesh moved r²SCAN+rVV10's binding energy from 3.47 to 3.00 eV, so it probably depends on the cell's size too. On that mesh the guest leaves a band partly filled, which at this coverage costs an energy that a lone atom wouldn't pay.", "HSE06+rVV10": 2.7, "rev-vdW-DF2": 3.59}, {"member": "monolayer 1T-HfS₂", "note": "The program couldn't confirm that the top is a first-order saddle. One end of the highest band was in another electronic state than its minimum, and 0.11 eV from it. The finer k-mesh moved r²SCAN+rVV10's binding energy from 3.67 to 3.31 eV, so it probably depends on the cell's size too. On that mesh the guest leaves a band partly filled, which at this coverage costs an energy that a lone atom wouldn't pay.", "r²SCAN+rVV10": 3.31, "HSE06+rVV10": 2.97, "rev-vdW-DF2": 3.87, "RPBE": 3.23}, {"member": "monolayer 1T-PtSe₂", "note": "In its deepest minimum the guest has taken the site of one Pt, which it has pushed 1.7 Å away. That minimum still counts, as that atom keeps at least half of its bonds.", "r²SCAN+rVV10": 4.31, "HSE06+rVV10": 3.79, "rev-vdW-DF2": 4.52, "RPBE": 3.97}, {"member": "monolayer 1T-PtS₂", "note": "In its deepest minimum the guest has taken the site of one Pt, which it has pushed 1.7 Å away. That minimum still counts, as that atom keeps at least half of its bonds.", "r²SCAN+rVV10": 4.72, "HSE06+rVV10": 4.13, "rev-vdW-DF2": 5.06, "RPBE": 4.44}, {"member": "monolayer 1T-SnS₂", "note": "In r²SCAN+rVV10 a minimum with an atom of the sheet out of its place lies 1.92 eV deeper. The finer k-mesh moved r²SCAN+rVV10's binding energy from 4.78 to 4.51 eV, so it probably depends on the cell's size too. On that mesh the guest leaves a band partly filled, which at this coverage costs an energy that a lone atom wouldn't pay.", "r²SCAN+rVV10": 4.51, "HSE06+rVV10": 4.05, "rev-vdW-DF2": 5.04, "RPBE": 4.33}, {"member": "monolayer 1T-TiS₂", "r²SCAN+rVV10": 4.7, "HSE06+rVV10": 4.07, "rev-vdW-DF2": 4.99, "RPBE": 4.42}, {"member": "monolayer 1T-ZrS₂", "note": "The finer k-mesh moved r²SCAN+rVV10's binding energy from 4.19 to 3.76 eV, so it probably depends on the cell's size too. On that mesh the guest leaves a band partly filled, which at this coverage costs an energy that a lone atom wouldn't pay.", "r²SCAN+rVV10": 3.76, "HSE06+rVV10": 3.38, "rev-vdW-DF2": 4.24, "RPBE": 3.67}, {"member": "monolayer GaS", "r²SCAN+rVV10": 2.24, "HSE06+rVV10": 2.0, "rev-vdW-DF2": 2.49, "RPBE": 1.87}, {"member": "monolayer GaSe", "r²SCAN+rVV10": 2.58, "HSE06+rVV10": 2.3, "rev-vdW-DF2": 2.81, "RPBE": 2.21}, {"member": "monolayer InSe", "r²SCAN+rVV10": 2.83, "HSE06+rVV10": 2.6, "rev-vdW-DF2": 2.96, "RPBE": 2.37}, {"member": "monolayer h-BN", "r²SCAN+rVV10": 0.67, "HSE06+rVV10": 0.55, "rev-vdW-DF2": 0.77, "RPBE": 0.28}]}]}